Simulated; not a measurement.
{"series": "Permittivity and gap: perovskite GdScO₃, as a (hkl) film at −2% biaxial strain", "what_changes": "the film's plane", "about": "These values are gathered from the members' own records, and the series may have further members that aren't given here. A pair of members is compared in the methods that have both. The methods disagree on it if two put it in opposite orders, each by more than any stated margin, and it's otherwise too close to tell if one is within that margin. Signs are counted likewise. A percentage is null where the mean size is within the margin. Agreement between methods doesn't show that they're right.", "quantities": [{"quantity": "1000 over the static permittivity normal to the film", "methods_and_checks": ["DFT in VASP at 0 K, in small ordered cells, from structures that the learned potential PET-MAD proposed. Each functional has its own relaxations. A ferroelectric cell's permittivity is that of one frozen domain. So a dopant or strain that makes it more polar can lower it here, and yet raise it at room temperature, by bringing the Curie point nearer. No such permittivity has a check against measurements. Of the checks against measurements that bear on such cells, r²SCAN+rVV10 passed 2 and missed 1, as the members' records say."], "members": [{"member": "(001)", "r²SCAN+rVV10": 37.7, "PBEsol": 35.0, "LDA": 37.2}, {"member": "(110)", "r²SCAN+rVV10": 45.8, "PBEsol": 43.4, "LDA": 46.2}, {"member": "(111)", "r²SCAN+rVV10": 40.5, "PBEsol": 38.4, "LDA": 41.9}], "agreement": {"margin": 0.5, "all methods": {"on_each_member's_sign": {"agree": 3, "disagree": 0}, "on_each_pair's_order": {"agree": 3, "disagree": 0}}, "PBEsol against r²SCAN+rVV10": {"on_each_member's_sign": {"agree": 3, "disagree": 0}, "on_each_pair's_order": {"agree": 3, "disagree": 0}, "mean_difference": -2.4, "mean_absolute_difference_as_percent_of_the_mean_size": 5.8, "mean_absolute_difference_in_changes_between_members_as_percent_of_their_mean_size": 7.4}, "LDA against r²SCAN+rVV10": {"on_each_member's_sign": {"agree": 3, "disagree": 0}, "on_each_pair's_order": {"agree": 3, "disagree": 0}, "mean_difference": 0.433, "mean_absolute_difference_as_percent_of_the_mean_size": 1.9, "mean_absolute_difference_in_changes_between_members_as_percent_of_their_mean_size": 23.5}}}, {"quantity": "1000 over the mean static permittivity", "methods_and_checks": ["DFT in VASP at 0 K, in small ordered cells, from structures that the learned potential PET-MAD proposed. Each functional has its own relaxations. A ferroelectric cell's permittivity is that of one frozen domain. So a dopant or strain that makes it more polar can lower it here, and yet raise it at room temperature, by bringing the Curie point nearer. No such permittivity has a check against measurements. Of the checks against measurements that bear on such cells, r²SCAN+rVV10 passed 2 and missed 1, as the members' records say."], "members": [{"member": "(001)", "r²SCAN+rVV10": 41.6, "PBEsol": 38.5, "LDA": 41.3}, {"member": "(110)", "r²SCAN+rVV10": 41.0, "PBEsol": 38.4, "LDA": 41.5}, {"member": "(111)", "r²SCAN+rVV10": 41.6, "PBEsol": 39.3, "LDA": 42.4}], "agreement": {"margin": 0.5, "all methods": {"on_each_member's_sign": {"agree": 3, "disagree": 0}, "on_each_pair's_order": {"agree": 1, "disagree": 0, "too_close_to_tell": 2}}, "PBEsol against r²SCAN+rVV10": {"on_each_member's_sign": {"agree": 3, "disagree": 0}, "on_each_pair's_order": {"agree": 1, "disagree": 0, "too_close_to_tell": 2}, "mean_difference": -2.67, "mean_absolute_difference_as_percent_of_the_mean_size": 6.4, "mean_absolute_difference_in_changes_between_members_as_percent_of_their_mean_size": null}, "LDA against r²SCAN+rVV10": {"on_each_member's_sign": {"agree": 3, "disagree": 0}, "on_each_pair's_order": {"agree": 1, "disagree": 0, "too_close_to_tell": 2}, "mean_difference": 0.333, "mean_absolute_difference_as_percent_of_the_mean_size": 1.3, "mean_absolute_difference_in_changes_between_members_as_percent_of_their_mean_size": null}}}, {"quantity": "the permittivity between fields of ±1 MV/cm normal to the film", "methods_and_checks": ["DFT in VASP at 0 K, in small ordered cells, from structures that the learned potential PET-MAD proposed. Each functional has its own relaxations. For such cells it has no check against measurements."], "members": [{"member": "(001)", "r²SCAN+rVV10": 26.3, "PBEsol": 28.6, "LDA": 26.7}, {"member": "(110)", "r²SCAN+rVV10": 21.8, "PBEsol": 22.9, "LDA": 21.6}, {"member": "(111)", "r²SCAN+rVV10": 24.5, "PBEsol": 26.0, "LDA": 23.8}], "agreement": {"margin": 0.8, "all methods": {"on_each_member's_sign": {"agree": 3, "disagree": 0}, "on_each_pair's_order": {"agree": 3, "disagree": 0}}, "PBEsol against r²SCAN+rVV10": {"on_each_member's_sign": {"agree": 3, "disagree": 0}, "on_each_pair's_order": {"agree": 3, "disagree": 0}, "mean_difference": 1.63, "mean_absolute_difference_as_percent_of_the_mean_size": 6.7, "mean_absolute_difference_in_changes_between_members_as_percent_of_their_mean_size": 26.7}, "LDA against r²SCAN+rVV10": {"on_each_member's_sign": {"agree": 3, "disagree": 0}, "on_each_pair's_order": {"agree": 3, "disagree": 0}, "mean_difference": -0.167, "mean_absolute_difference_as_percent_of_the_mean_size": 1.8, "mean_absolute_difference_in_changes_between_members_as_percent_of_their_mean_size": 24.4}}}, {"quantity": "the gap, in eV", "methods_and_checks": ["DFT in VASP at 0 K, in small ordered cells, from structures that the learned potential PET-MAD proposed. Each functional has its own relaxations, but for the hybrids and any G₀W₀, which are on the r²SCAN+rVV10 structures. Of the checks against measurements that bear on such cells, HSE06 passed 1 and missed none, as the members' records say."], "members": [{"member": "(001)", "r²SCAN+rVV10": 4.97, "PBEsol": 4.39, "LDA": 4.38, "HSE06": 6.23, "dielectric-dependent hybrid": 6.54}, {"member": "(110)", "r²SCAN+rVV10": 4.93, "PBEsol": 4.36, "LDA": 4.34, "HSE06": 6.21, "dielectric-dependent hybrid": 6.51}, {"member": "(111)", "r²SCAN+rVV10": 4.91, "PBEsol": 4.33, "LDA": 4.31, "HSE06": 6.18, "dielectric-dependent hybrid": 6.48}], "agreement": {"margin": 0.02, "all methods": {"on_each_member's_sign": {"agree": 3, "disagree": 0}, "on_each_pair's_order": {"agree": 1, "disagree": 0, "too_close_to_tell": 2}}, "PBEsol against r²SCAN+rVV10": {"on_each_member's_sign": {"agree": 3, "disagree": 0}, "on_each_pair's_order": {"agree": 2, "disagree": 0, "too_close_to_tell": 1}, "mean_difference": -0.577, "mean_absolute_difference_as_percent_of_the_mean_size": 11.7, "mean_absolute_difference_in_changes_between_members_as_percent_of_their_mean_size": 16.7}, "LDA against r²SCAN+rVV10": {"on_each_member's_sign": {"agree": 3, "disagree": 0}, "on_each_pair's_order": {"agree": 2, "disagree": 0, "too_close_to_tell": 1}, "mean_difference": -0.593, "mean_absolute_difference_as_percent_of_the_mean_size": 12.0, "mean_absolute_difference_in_changes_between_members_as_percent_of_their_mean_size": 16.7}, "HSE06 against r²SCAN+rVV10": {"on_each_member's_sign": {"agree": 3, "disagree": 0}, "on_each_pair's_order": {"agree": 1, "disagree": 0, "too_close_to_tell": 2}, "mean_difference": 1.27, "mean_absolute_difference_as_percent_of_the_mean_size": 25.7, "mean_absolute_difference_in_changes_between_members_as_percent_of_their_mean_size": 33.3}, "dielectric-dependent hybrid against r²SCAN+rVV10": {"on_each_member's_sign": {"agree": 3, "disagree": 0}, "on_each_pair's_order": {"agree": 2, "disagree": 0, "too_close_to_tell": 1}, "mean_difference": 1.57, "mean_absolute_difference_as_percent_of_the_mean_size": 31.9, "mean_absolute_difference_in_changes_between_members_as_percent_of_their_mean_size": 16.7}}}]}